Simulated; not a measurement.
{"formula": "Rb6LuS4", "space_group": "P6_3mc", "property": "relaxed structure and formation energy", "method": {"name": "r²SCAN+rVV10", "program": "dft"}, "notes": ["A learned potential took the relaxation's first steps, and DFT finished it. No distortion of lower symmetry was looked for, except any that an order of spins or orbitals brings, so the crystal may be unstable against one.", "The hull is built from a list of measured and predicted phases of these elements, in the same method. Most of those were relaxed by a learned potential and then loosely by DFT, which in a few left the potential's cell as it was.", "A label such as Rb1 counts that element's sites, in the structure's order.", "The formation energy is relative to bcc Rb, hcp Lu (ferromagnetic in r²SCAN+rVV10, unlike the real metal; the moments lower that metal by about 25 meV per Lu atom) and orthorhombic S₈.", "Our list of phases has no other structure of this formula, so none was compared."], "caution": "Some of these results are doubtful; see the notes after them.", "structure": {"cell": {"a": 10.696, "c": 7.925}, "sites": [["Rb", "6c", 0.1334, 0.8666, 0], ["Rb", "6c", 0.4687, 0.5313, 0.3072], ["Lu", "2b", "1/3", "2/3", 0.7082], ["S", "2b", "1/3", "2/3", 0.0282], ["S", "6c", 0.2046, 0.7954, 0.6014]], "relaxed_in": "r²SCAN+rVV10", "before_relaxation": {"source": "a guess, made by putting other elements into another crystal's structure, and relaxing or resizing it with learned potentials", "space_group": "P6_3mc", "cell": {"a": 10.715, "c": 8.044}, "sites": [["Rb", "6c", 0.1351, 0.8649, 0], ["Rb", "6c", 0.4672, 0.5328, 0.3174], ["Lu", "2b", "1/3", "2/3", 0.7184], ["S", "2b", "1/3", "2/3", 0.0328], ["S", "6c", 0.204, 0.796, 0.613]]}}, "values": {"formation_energy_eV_per_atom": -1.433, "energy_above_hull_meV_per_atom": 10, "cohesive_energy_eV_per_atom": 3.42, "band_gap_eV": 0.0, "states_at_fermi_level_per_eV_per_atom": 0.11, "unenhanced_sommerfeld_coefficient_mJ_per_K2_per_mol_of_atoms": 0.26, "density_g_per_cm3": 3.45, "volume_Å3_per_atom": 35.69, "magnetic_order": "none", "dimensions_of_bonding": 3, "is_polar": true, "nearest_neighbours_Å": {"Lu–S": 2.53, "Rb–S": 3.34}, "neighbours": {"Rb1": "4 S (1 at 3.42, 2 at 3.43 and 1 at 3.71 Å) [RbS₄, with angles of 71, 99, 106 and 146°]", "Rb2": "6 S (5 at 3.34 to 3.61 and 1 at 4.06 Å), 2 Lu at 3.75 and 4.05 Å and 6 Rb (2 at 3.99, 2 at 4.08 and 2 at 4.13 Å)", "Lu": "4 S (3 at 2.53 and 1 at 2.54 Å) [LuS₄ tetrahedron]", "S1": "1 Lu at 2.54 Å and 9 Rb (3 at 3.34, 3 at 3.71 and 3 at 4.06 Å)", "S2": "1 Lu at 2.53 Å and 7 Rb at 3.38 to 3.61 Å"}, "lowest_mixture_of_other_formulas": [{"formula": "Rb2S", "space_group": "Fm-3m", "share_of_atoms": 0.545, "formation_energy_eV_per_atom": -1.227, "structure_is_from": "the Materials Project"}, {"formula": "RbLuS2", "space_group": "R-3m", "share_of_atoms": 0.364, "formation_energy_eV_per_atom": -2.129, "structure_is_from": "the Materials Project"}, {"formula": "Rb", "share_of_atoms": 0.091}], "energy_above_that_mixture_meV_per_atom": 10}, "notes_on_the_results": {"notes": ["The states at the Fermi level are averaged over about 0.1 eV. Its bands overlap so little that this average may be what gives it most of them, so they and the Sommerfeld coefficient are only rough.", "The relaxed crystal is itself among the listed phases, one built by analogy with a form of Rb₆MgS₄.", "No moments survive from a start with parallel spins.", "It has no gap, as the valence and conduction bands overlap, by at least 0.12 eV.", "Its bands, in r²SCAN+rVV10, touch or overlap only slightly, and that functional can close a real gap."], "on_the_method": {"known_error": "On compounds with a large volume per atom in our tests, it missed measured formation enthalpies by 0.06 eV per atom and volumes by 1.7% on average. Its competing phases and elements may have used any of our builds. Put on one zero, their energies agreed within 0.13 meV per atom in nine of ten, but about one magnetic run in fifty ended in another state."}}, "run_times": {"relaxation_and_ground_state": ["The learned potential PET-MAD, first guess at the structure, which DFT may not use (22 atoms): 14 s on 4 vCPUs (AMD EPYC).", "r²SCAN+rVV10 single point, 4 runs (22 atoms): from 9 s (3×3×3 k-mesh, spin-polarised) to 34 s (80 k-points, spin-polarised, light settings) on 16 vCPUs, summing to 83 s.", "r²SCAN+rVV10 relaxation, 3 runs (22 atoms): from 12 s (36 k-points, 6 steps) to 49 s (80 k-points, 5 steps) on 16 vCPUs, summing to 94 s.", "r²SCAN+rVV10 single point with band energies, 4 runs (22 atoms, 36 k-points): from 11 s (bands at 21 k-points) to 2.3 min (bands at 119 k-points) on 16 vCPUs, summing to 3.9 min.", "Together these used 1.8 vCPU-hours."]}}